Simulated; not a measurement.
{"material": "amorphous Zr₅₈Ti₃₀Si₁₂ oxide", "nominal_atomic_percent": {"O": 66.67, "Si": 4.0, "Ti": 10.0, "Zr": 19.33}, "how_its_cells_were_made": "The learned potential PET-MAD-S 1.6 cooled 6 melts of about 100 atoms (starting temperature 3400 to 4000 K) at 76 to 89 K/ps, with its pressure corrected to DFT's, to 45% of their starting temperature, and then to 300 K in a few ps. VASP, in r²SCAN+rVV10 without spin, then relaxed each glass's atoms and volume at 0 K. Springs kept the hot anions from pairing. So fast a quench leaves more disorder than a real glass has, and the composition may really crystallise or unmix.", "cell": "Number 3 of 6. One cell's values scatter about the glass's.", "atoms_in_the_cell": {"O": 68, "Si": 4, "Ti": 10, "Zr": 20}, "structure": {"method": "A learned potential's quench, last relaxed in r²SCAN+rVV10 by our DFT code.", "cubic_cell_side_angstrom": 10.632, "positions_angstrom": {"O": [[1.74, 7.71, 5.18], [0.65, 6.32, 8.77], [3.02, 2.32, 0.34], [8.31, 2.91, 5.78], [8.73, 9.38, 8.78], [4.15, 7.77, 9.3], [10.15, 2.04, 7.25], [6.68, 1.04, 4.3], [4.16, 1.05, 5.06], [0.69, 9.03, 7.51], [7.66, 5.66, 5.6], [1.97, 0.87, 7.16], [5.82, 5.13, 7.18], [9.08, 7.27, 7.29], [2.7, 3.18, 3.56], [7.89, 1.15, 9.33], [4.1, 10.47, 9.03], [3.75, 6.14, 3.99], [7.33, 3.59, 8.56], [9.93, 7.94, 5.07], [1.42, 5.46, 3.02], [8.63, 10.56, 6.43], [4.98, 6.9, 1.55], [3.14, 9.55, 6.34], [2.16, 5.58, 0.14], [1.23, 3.13, 8.94], [0.68, 0.71, 9.27], [6.55, 6.77, 3.55], [4.42, 4.42, 1.89], [10.08, 0.16, 0.67], [3.7, 2.41, 8.07], [3.82, 4.32, 5.77], [2.23, 10.33, 0.64], [7.37, 9.7, 0.65], [4.89, 7.28, 5.97], [9.92, 3.35, 4.06], [6.25, 3.97, 0.29], [9.34, 3.21, 10.16], [2.71, 6.71, 7.43], [4.71, 1.14, 2.52], [8.67, 5.9, 9.61], [9.43, 6.27, 3.34], [0.65, 5.32, 5.51], [6.61, 7.4, 8.08], [6.23, 4.01, 3.73], [0.6, 3.48, 1.05], [1.8, 8.34, 9.88], [2.38, 7.93, 2.47], [5.61, 1.8, 10.06], [7.58, 8.56, 5.46], [5.92, 2.08, 7.05], [1.36, 2.93, 5.65], [5.24, 9.45, 3.7], [8.05, 9.21, 2.98], [4.95, 9.45, 0.64], [6.32, 10.23, 7.75], [9.75, 4.66, 7.45], [9.7, 8.17, 0.3], [7.54, 6.86, 1.12], [4.17, 5.32, 8.97], [10.13, 5.8, 0.87], [0.08, 9.18, 2.91], [7.6, 1.65, 1.47], [8.22, 4.09, 2.17], [0.66, 10.53, 5.27], [9.17, 0.89, 3.39], [2.75, 10.08, 3.77], [1.26, 1.09, 2.55]], "Si": [[1.56, 9.99, 6.53], [5.23, 0.49, 3.91], [0.9, 1.81, 8.07], [8.94, 6.78, 0.31]], "Ti": [[7.77, 8.75, 7.36], [4.76, 6.74, 7.82], [2.48, 6.66, 9.27], [2.34, 4.46, 4.79], [10.18, 3.57, 5.99], [8.14, 7.02, 4.55], [8.61, 0.07, 1.74], [1.7, 9.81, 2.35], [7.68, 2.72, 10.37], [3.45, 9.32, 10.2]], "Zr": [[0.09, 4.63, 9.8], [6.39, 5.21, 1.94], [10.52, 9.41, 9.63], [0.56, 7.31, 3.57], [7.89, 5.56, 7.74], [1.18, 1.65, 0.5], [2.13, 1.44, 4.33], [0.47, 6.92, 6.81], [3.62, 8.22, 4.66], [4.7, 2.55, 1.16], [7.86, 1.56, 7.3], [6.31, 8.48, 1.99], [7.91, 2.61, 3.71], [10.22, 4.49, 2.46], [4.33, 0.79, 7.18], [5.18, 3.58, 8.51], [5.44, 5.36, 5.09], [3.17, 5.99, 1.87], [6.24, 10.52, 9.77], [9.22, 9.88, 4.65]]}}, "density": {"method": "The volume that VASP's r²SCAN+rVV10 gave after the learned potential's quench.", "known_error": "It was 4% from the measured density (root mean square) in 45 oxide glasses and dense films.", "g_per_cm3": 4.84}, "thermal_conductivity": {"method": "Calculated by the harmonic theory of Allen and Feldman, in r²SCAN+rVV10 without spin, by our plane-wave PAW DFT code. That relaxed the cell's atoms again at its volume, to 0.003 eV/Å, and found its force constants by perturbation theory, at 500 eV and Γ. They were interpolated to 4×4×4 wavevectors, with the long-ranged forces of the Born charges. A mode's diffusivity sums its couplings to the others by the heat flux, and we gave that sum's delta function a Gaussian's standard deviation of 1.2 meV, which is four spacings of the lower half of the modes. The modes have Bose–Einstein statistics, and the structure is frozen at every temperature. Anharmonicity, the long free paths of sound waves, any electrons' heat and a film's interfaces are left out.", "known_error": "It usually reads low, and it failed its check on films. For about 55 bulk oxide glasses at room temperature, it gave a median 0.8 of the measured value, and 0.65 to 1.1 for eight in ten. About a quarter of those were measured as diffusivities, which we multiplied by our own heat capacities. For 19 oxide and nitride films the median was 0.8 too, but that range was 0.5 to 1.6, and it predicted the changes between one laboratory's films no better than assuming none. In–Zn and In–Ga–Zn oxides read 0.45 to 0.75, and no oxide of Hf or Zr could be checked. Other temperatures are nearly unchecked, and the cold values can be much lower still, as Si₃N₄'s was at 100 K.", "cautions": ["Some of these results are doubtful; see the notes after them."], "at_300_k_w_per_m_k": 1.08, "along_x_y_and_z_at_300_k_w_per_m_k": [1.06, 1.13, 1.07], "by_temperature_w_per_m_k": {"100 K": 0.522, "150 K": 0.739, "200 K": 0.896, "250 K": 1.01, "300 K": 1.08, "400 K": 1.18, "500 K": 1.24, "600 K": 1.27}, "notes_on_the_results": {"cautions": ["In this cell, some interpolated modes away from Γ are imaginary, and are left out.", "In this cell, halving or doubling the Gaussian changes the value at 100 K by 10%."]}}, "dielectric_response": {"method": "Perturbation theory in r²SCAN+rVV10 by our DFT code, on a shifted 2×2×2 mesh, with the ions' part from the harmonic modes at Γ. One soft mode can dominate that part in a cell.", "known_error": "These weren't themselves checked against measurements. In 356 oxide cells both constants were a median 2% above those of a method in VASP, whose static constant erred by about 25% against measured oxides. That one was 1.6 to 1.8 times too high for five of nine films with much La or Zr, and only 0.4 to 0.6 of the four highest measured constants, those of Nb₂O₅, SrTa₂O₆, LaLuO₃ and a bismuth borate.", "electronic_dielectric_constant": 4.75, "static_dielectric_constant": 28.4, "mean_born_charges_e": {"O": -2.49, "Si": 3.74, "Ti": 4.86, "Zr": 5.3}}, "run_times": ["r²SCAN+rVV10 relaxation, perturbation theory with a field and Allen–Feldman sums in our DFT code (102 atoms): 394 s on 16 vCPUs (AMD EPYC)."]}